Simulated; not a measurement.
{"formula": "Pd6CuSn2", "space_group": "P4_2/mnm", "property": "orbital make-up of the electronic states", "method": {"name": "r²SCAN, with Löwdin's projections of the states", "program": "our DFT code", "known_error": "In our tests on 61 crystals, our DFT code and VASP agreed within 0.05 eV on a centre and 1 point on a share nine times in ten, but another choice of orbitals often changes a share by 10 to 60% of itself, and typically moves a centre by 0.1 eV, or by 0.3 for an early metal's d and 0.7 for a metal's p."}, "notes": ["Our DFT code projects the states on free atoms' orbitals, made orthogonal by Löwdin's method, and our own script averages over energy, so counts and shares are approximate.", "A shell's centre is the mean energy of the middle 80% of its filled states, over all its element's atoms, and its marks are the means around their 10% and 90% points. Its count includes its share of the bonds, so a formally empty shell has one too.", "Energies are from the Fermi level, and states are counted down to −12 eV, or −17 for Sn 5s and Sn 5p. A shell may have gaps between its marks, so its centre is a mean and needn't be a level. Weight in a distant band can pull a mark far out, and the centre too.", "Densities of states are of both spins, and are converged to about 5%, except beside narrow peaks and in dips. Those at the Fermi level are averaged over about 0.1 eV, so beside a steep edge they take in its tail.", "The rest of the states lies in shells that aren't named, such as most elements' outer s, or in no orbital, as between the atoms. Most metals' empty p shells aren't projected on, so their neighbours' counts and shares take in part of that weight.", "These states are calculated without spin–orbit coupling, which would split Sn 5p."], "structure": {"cell": {"a": 8.193, "c": 4.181}, "sites": [["Pd", "4f", 0.3685, 0.3685, 0], ["Pd", "8i", 0.0242, 0.3269, 0], ["Cu", "2a", 0, 0, 0], ["Sn", "4g", 0.3038, 0.6962, 0]], "relaxed_in": "r²SCAN", "starting_structure": "a calculated one from the Alexandria database"}, "values": {"filled_shells": {"Pd 4d": {"electrons_per_atom": 9.4, "centre_eV": -3.0, "lower_mark_eV": -4.9, "upper_mark_eV": -1.3}, "Cu 3d": {"electrons_per_atom": 9.8, "centre_eV": -2.39, "lower_mark_eV": -4.0, "upper_mark_eV": -1.2}, "Sn 5s": {"electrons_per_atom": 1.3, "centre_eV": -8.37, "lower_mark_eV": -9.7, "upper_mark_eV": -2.5}, "Sn 5p": {"electrons_per_atom": 2.6, "centre_eV": -4.12, "lower_mark_eV": -6.0, "upper_mark_eV": -0.8}}, "states_at_the_fermi_level_per_eV_per_atom": 0.39, "mean_states_per_eV_per_atom_in_ranges_from_the_fermi_level": {"−1.5 to 0 eV": 0.83, "−0.3 to 0 eV": 0.36, "0 to 0.3 eV": 0.36, "0 to 1.5 eV": 0.31}, "shares_at_the_fermi_level_percent": {"Pd 4d": 49, "Sn 5p": 26, "Sn 5s": 5, "Cu 3d": 3, "the rest": 16}, "states_at_the_fermi_level_per_eV_per_atom_of_its_element": {"Pd 4d": 0.29, "Cu 3d": 0.12, "Sn 5s": 0.079, "Sn 5p": 0.46}}, "ground_state": {"method": "r²SCAN", "program": "our DFT code", "energy_above_hull_meV_per_atom": 5, "magnetic_order": "none"}, "notes_on_the_results": {"notes": ["Within 1.5 eV of the Fermi level the density of states, per eV and atom and averaged over about 0.1 eV, is highest (1.87) at the lower end of that range. Within 1.5 eV of the Fermi level it is lowest (0.22) at +1.15 eV."]}, "run_times": {"this_property": ["Our DFT code, r²SCAN single point with density of states (18 atoms, 225 k-points, 1,024-point k-mesh for the density of states): 35 s on 16 vCPUs (AMD EPYC)."]}}